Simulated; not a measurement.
{"formula": "Mg14AgAl", "space_group": "P4/mmm", "property": "plasma frequency and Fermi velocity", "method": {"name": "r²SCAN", "program": "The DFT code and BoltzTraP2 26.3.1", "known_error": "In our tests on 28 metals, its plasma frequencies missed the measured ones by 13% in the median and were mostly too high, most of all in the magnets Fe and FeSn, at 1.7 and 2.6 times the measured."}, "notes": ["BoltzTraP2 interpolated the bands from 7161 irreducible k-points. The sums over the Fermi surface are at 300 K, without spin–orbit coupling. The plasma frequency is Drude's, unscreened. All electrons are taken to have one mean free path λ, which isn't calculated. Correlations that make electrons heavier are left out."], "values": {"plasma_frequency_eV": 6.52, "rms_fermi_velocity_1e5_m_per_s": 9.6, "resistivity_times_mean_free_path_1e-16_ohm_m2": 11.6, "lowest_plasma_frequency_eV": 6.36, "highest_plasma_frequency_eV": 6.82, "resistivity_times_mean_free_path_along_best_axis_1e-16_ohm_m2": 10.8, "resistivity_times_mean_free_path_along_worst_axis_1e-16_ohm_m2": 12.1}, "structure": {"cell": {"a": 6.331, "c": 8.563}, "sites": [["Mg", "1a", 0, 0, 0], ["Mg", "1c", 0.5, 0.5, 0], ["Mg", "2e", 0, 0.5, 0.5], ["Mg", "2f", 0, 0.5, 0], ["Mg", "8r", 0.2486, 0.2486, 0.2639], ["Ag", "1b", 0, 0, 0.5], ["Al", "1d", 0.5, 0.5, 0.5]], "relaxed_in": "r²SCAN", "starting_structure": "a calculated one from the Alexandria database"}, "ground_state": {"method": "r²SCAN", "program": "dft", "energy_above_hull_meV_per_atom": 36, "magnetic_order": "none"}, "notes_on_the_results": {"notes": ["The plasma frequency is 6.36 eV in the ab plane and 6.82 along c, with a root mean square of 6.52. On their own k-mesh, these sums have 0.38 states per eV and atom at the Fermi level.", "The resistivity times λ is 12.1 × 10⁻¹⁶ Ω m² in the ab plane and 10.8 along c, with a harmonic mean of 11.6."]}, "run_times": {"this_property": ["r²SCAN single point with band energies, 18 runs (16 atoms, 150 k-points): from 8 s (bands at 32 k-points) to 58 s (bands at 1,432 k-points) on 16 vCPUs, summing to 9.3 min.", "BoltzTraP2, band interpolation and Boltzmann transport, 6 runs (16 atoms, 8 bands): from 10 s (168 irreducible k-points) to 77 s (2,640 irreducible k-points) on 4 vCPUs, summing to 2.4 min.", "BoltzTraP2, band interpolation and Boltzmann transport (16 atoms, 8 bands, 7,161 irreducible k-points): 4.8 min on 32 vCPUs (AMD EPYC).", "Together these used 5.2 vCPU-hours."]}}